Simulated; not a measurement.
{"formula": "Cu2P2O7", "space_group": "C2/c", "property": "electronic permittivity and Born charges", "method": {"name": "HSE06 perturbation theory, with the ions held, on the structure from r²SCAN, in its magnetic order", "program": "dft", "known_error": "In our tests of HSE06 on 15 magnetic insulators, beside four in which it gave no value or didn't finish, the electronic permittivity was typically 6% from the measured one, and no crystal's mean error was much over 10%, except in two compounds of Eu, whose values were 20 and 51% too high."}, "notes": ["The indices and the reflectance, at normal incidence, hold well below the gap and above the vibrations, and the polarisability is by Clausius and Mossotti's relation. A single permittivity is a mean over directions, and the single index and the reflectance follow from the mean electronic permittivity. The principal indices are listed lowest first, and the birefringence is their spread.", "Tensors have x along a and y in the plane of a and b, and a Born tensor is that of the atom at its site's listed position, with a row for each direction of the field. An element's sites are numbered in the structure's order.", "The structure's stability wasn't tested in HSE06.", "The remaining notes are on the crystal's structure and ground state.", "r²SCAN can choose the wrong magnetic order, or give one to a crystal that really has none."], "caution": "The crystal's structure or ground state is in some doubt; see the notes after the results.", "values": {"electronic_permittivity": 3.06, "refractive_index": 1.75, "principal_refractive_indices": [1.649, 1.786, 1.806], "birefringence": 0.157, "reflectance_below_the_gap": 0.074, "electronic_polarisability_Å3_per_formula_unit": 12.0, "electronic_permittivity_tensor": [[2.83, 0, 0.2], [0, 3.26, 0], [0.2, 0, 3.08]], "born_charges_e": [{"site": "Cu", "mean": 2.22, "tensor": [[1.88, 0.04, 0.27], [0.02, 2.65, -0.03], [0.35, -0.02, 2.14]]}, {"site": "P", "mean": 3.95, "tensor": [[3.88, 0.07, 0.19], [-0.22, 3.82, 0.03], [-0.07, 0.06, 4.14]]}, {"site": "O1", "mean": -1.93, "tensor": [[-3.55, 0, 0.68], [0, -1.04, 0], [0.65, 0, -1.22]]}, {"site": "O2", "mean": -1.8, "tensor": [[-1.39, 0.1, -0.78], [0.1, -1.59, -0.09], [-0.7, -0.1, -2.42]]}, {"site": "O3", "mean": -1.66, "tensor": [[-1.14, -0.19, -0.17], [-0.16, -2.28, -0.7], [-0.08, -0.75, -1.57]]}, {"site": "O4", "mean": -1.74, "tensor": [[-1.45, 0.16, 0.14], [0.19, -2.08, -0.72], [0.18, -0.82, -1.69]]}]}, "structure": {"cell": {"a": 7.034, "b": 8.111, "c": 9.225, "beta": 110.72}, "sites": [["Cu", "8f", 0.0244, 0.1867, 0.4915], ["P", "8f", 0.1925, 0.4887, 0.7067], ["O", "4e", 0, 0.5599, 0.25], ["O", "8f", 0.1277, 0.0009, 0.137], ["O", "8f", 0.164, 0.3509, 0.121], ["O", "8f", 0.2229, 0.3432, 0.6134]], "relaxed_in": "r²SCAN", "starting_structure": "a measured one from the Crystallography Open Database"}, "ground_state": {"method": "r²SCAN", "program": "dft", "energy_above_hull_meV_per_atom": 0, "magnetic_order": "antiferromagnetic"}, "notes_on_the_results": {"notes": ["The remaining notes are on the crystal's structure and ground state.", "Without a U, the gap in r²SCAN of a compound with moments on an open d shell can be several times too narrow."]}, "run_times": {"this_property": ["HSE06 single point (44 atoms, 12 k-points, spin-polarised): 55 s on 16 vCPUs (AMD EPYC).", "HSE06 DFPT permittivity and Born charges with their ground state (44 atoms, 12 k-points, further k-points of its own for the field's response, spin-polarised): 19 min on 32 vCPUs (Intel Xeon).", "Together these used 10 vCPU-hours."]}}